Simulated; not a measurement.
{"formula": "Ti2SbS6", "space_group": "C2/m", "property": "optical response and colour of a metal", "method": {"name": "r²SCAN+rVV10", "program": "dft", "known_error": "In our tests on 21 metals, its reflectance near 633 nm missed the measured one by 4 percentage points in the median, but by 19 to 28 in copper, TiN and AuAl₂, and in an earlier test by 38 in VN."}, "notes": ["The spectrum is that of independent particles, without local fields or spin–orbit coupling. The free electrons' damping isn't calculated, but taken as 0.1 eV. The transitions between bands are smeared by 0.1 eV, and their lifetimes, which would smooth peaks and dips, are left out.", "A reflectance is a flat surface's at normal incidence, and the colour is that of its mirror reflection in daylight. They and ε are means over polarisations. The film is free-standing and has that mean ε, and the sunlight is AM1.5G. The sphere is far smaller than the wavelength, and a value for a range is a mean over photon energy. The dip is the lowest clear local minimum from 390 to 750 nm, and its place is only rough.", "Local fields would change ε most for light polarised perpendicular to its layers.", "The lowest plasmon is taken as the first energy at which ε₁ rises through zero with an ε₂ under 2, or under 5 if that zero is sharp. The strongest peak of energy loss can lie far higher. Over 8 eV ε₁ often grazes zero, so the plasmon can be many eV wide, and another zero could have counted. Its energy hasn't been tested against measurement."], "values": {"unscreened_plasma_energy_of_free_electrons_eV": 2.0, "least_unscreened_plasma_energy_over_polarisations_eV": 0.44, "polarisation_of_plasmon_and_onset": "in the direction in which the crystal conducts best", "lowest_plasmon_eV": 8.21, "interband_onset_eV": 0.33, "reflectance_percent": {"450 nm": 26, "550 nm": 28, "633 nm": 33, "650 nm": 34}, "permittivity_at_633_nm": {"ε1": 5.3, "ε2": 7.4}, "dip_in_reflectance": {"wavelength_nm": 420, "reflectance_percent": 25}, "interband_ε2": {"0.5 eV": 5.3, "0.75 eV": 14, "1 eV": 7.9, "1.25 eV": 7.1, "1.5 eV": 7.2, "2 eV": 7.0, "3 eV": 4.3, "5 eV": 10}, "colour_CIELAB": {"L*": 61, "a*": 3, "b*": 5, "C*": 6}, "sunlight_absorbed_by_an_opaque_piece_percent": 67, "daylight_through_a_10_nm_film_percent": 54, "width_of_hyperbolic_range_eV": 0.1, "absorption_of_a_small_sphere_in_water_um2_per_um3": {"400 to 700 nm": 12, "700 to 1350 nm": 5.3}, "mean_interband_ε2_from_800_to_2500_nm": 9.0}, "structure": {"cell": {"a": 15.763, "b": 3.486, "c": 7.182, "beta": 104.7}, "sites": [["Ti", "4i", 0.3262, 0, 0.6534], ["Sb", "2a", 0, 0, 0], ["S", "4i", 0.1677, 0, 0.1034], ["S", "4i", 0.1707, 0, 0.5824], ["S", "4i", 0.49, 0, 0.7353]], "relaxed_in": "r²SCAN+rVV10", "starting_structure": "a calculated one from the Alexandria database"}, "ground_state": {"method": "r²SCAN+rVV10", "program": "dft", "energy_above_hull_meV_per_atom": 46, "magnetic_order": "none"}, "notes_on_the_results": {"notes": ["The free electrons' plasma energy is 2.00 eV (2.8 at 50° from a, 1.9 along b and 0.4 at 35° from c). The plasmon is given for light polarised in the direction in which the crystal conducts best. That polarisation's ε₁ first rises through zero at 0.46 eV, but with an ε₂ of 15 that is too damped to count as a plasmon. The lowest zero that is sharp, or has little loss, is the plasmon at 8.21 eV.", "Up to 8 eV, the mean ε₂ of the transitions between bands has local peaks of 15 at 0.7 eV, 8.6 at 1.8 eV and 11 at 4.7 eV. For light polarised in the direction in which the crystal conducts best, the ε₂ of the transitions between bands first reaches 1 at 0.33 eV. A clear window, in which it stays under 1 just above the plasmon, is looked for only where the plasmon lies under 5 eV.", "At 633 nm, by axis, ε is 2.3 + 13i along b, 3.6 + 6.4i at 51° from a and 10 + 3.1i at 36° from c. Depending on the polarisation, the reflectance runs from 28 to 43%, a contrast of 15 points.", "Between 0.5 and 5 eV, a small sphere of it in water absorbs with its most prominent peak at 2.52 eV, where its cross-section for each volume is 13 μm² per μm³ and ε is 3.9 + 6.2i for the polarisation that absorbs most. By 5 eV that cross-section has risen further, to 35. The sphere's plasmon needs ε₁ near −3.5 and a small ε₂.", "From 0.3 eV, the lowest energy that is looked at, to 0.40 eV the crystal is hyperbolic: ε₁ is negative for one polarisation and positive for another, and in both larger in size than ε₂. The loss matters least at 0.30 eV, where ε is −53 + 28i at 50° from a and 6.9 + 0.68i at 35° from c. Its upper end is set by the negative ε₁, and just beyond it ε is −12 + 14i at 49° from a."]}, "run_times": {"this_property": ["r²SCAN+rVV10 single point with independent-particle optics (9 atoms, 405 k-points, 103 bands, k·p interpolation between the k-points): 34 s on 16 vCPUs (AMD EPYC)."]}}